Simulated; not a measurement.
{"formula": "Ca12Ag6Sn", "space_group": "Im-3", "property": "orbital make-up of the electronic states", "method": {"name": "r²SCAN, with Löwdin's projections of the states", "program": "our DFT code", "known_error": "In our tests on 61 crystals, our DFT code and VASP agreed within 0.05 eV on a centre and 1 point on a share nine times in ten, but another choice of orbitals often changes a share by 10 to 60% of itself, and typically moves a centre by 0.1 eV, or by 0.3 for an early metal's d and 0.7 for a metal's p."}, "notes": ["Our DFT code projects the states on free atoms' orbitals, made orthogonal by Löwdin's method, and our own script averages over energy, so counts and shares are approximate.", "A shell's centre is the mean energy of the middle 80% of its filled states, over all its element's atoms, and its marks are the means around their 10% and 90% points. Its count includes its share of the bonds, so a formally empty shell has one too.", "Energies are from the Fermi level, and states are counted down to −12 eV, or −17 for Sn 5s and Sn 5p. A shell may have gaps between its marks, so its centre is a mean and needn't be a level. Weight in a distant band can pull a mark far out, and the centre too.", "Densities of states are of both spins, and are converged to about 5%, except beside narrow peaks and in dips. Those at the Fermi level are averaged over about 0.1 eV, so beside a steep edge they take in its tail.", "The empty d shell of Ca is projected on for the shares, and not for the counts.", "The d shell of Ca is wide enough to take in part of the neighbours' states, so its weight at the Fermi level can be too high.", "These states are calculated without spin–orbit coupling, which would split Sn 5p."], "caution": "Some of these results are doubtful; see the notes after them.", "structure": {"cell": {"a": 10.485}, "sites": [["Ca", "24g", 0, 0.1823, 0.2912], ["Ag", "12e", 0.1296, 0, 0.5], ["Sn", "2a", 0, 0, 0]], "relaxed_in": "r²SCAN", "starting_structure": "a calculated one from the Alexandria database"}, "values": {"filled_shells": {"Ag 4d": {"electrons_per_atom": 9.9, "centre_eV": -5.13, "lower_mark_eV": -5.7, "upper_mark_eV": -4.6}, "Sn 5s": {"electrons_per_atom": 1.8, "centre_eV": -7.0, "lower_mark_eV": -7.1, "upper_mark_eV": -4.2}, "Sn 5p": {"electrons_per_atom": 4.5, "centre_eV": -1.65, "lower_mark_eV": -2.6, "upper_mark_eV": -0.5}}, "states_at_the_fermi_level_per_eV_per_atom": 0.74, "mean_states_per_eV_per_atom_in_ranges_from_the_fermi_level": {"−1.5 to 0 eV": 0.47, "−0.3 to 0 eV": 0.53, "0 to 0.3 eV": 0.65, "0 to 1.5 eV": 0.76}, "shares_at_the_fermi_level_percent": {"Ca 3d": 53, "Sn 5p": 2, "Ag 4d": 1, "the rest": 44}, "states_at_the_fermi_level_per_eV_per_atom_of_its_element": {"Ca 3d": 0.62, "Ag 4d": 0.023, "Sn 5s": 0.006, "Sn 5p": 0.34}}, "ground_state": {"method": "r²SCAN", "program": "our DFT code", "energy_above_hull_meV_per_atom": 55, "magnetic_order": "none"}, "notes_on_the_results": {"notes": ["Within 1.5 eV of the Fermi level the density of states, per eV and atom and averaged over about 0.1 eV, is highest (1.44) at the upper end of that range. Within 1.5 eV of the Fermi level it is lowest (0.13) at −1.30 eV.", "The rest of the states lies in shells that aren't named, such as most elements' outer s, or in no orbital, as between the atoms. At the Fermi level it is so large that the named shells are a poor description. Most metals' empty p shells aren't projected on, so their neighbours' counts and shares take in part of that weight."]}, "run_times": {"this_property": ["Our DFT code, r²SCAN single point with density of states, 2 runs (19 atoms, 5×5×5 k-mesh, 9×9×9 k-mesh for the density of states): 66 to 70 s each on 16 vCPUs (Intel Xeon).", "Of these, the runs added for the analysis of the shells (methods run: r²SCAN) used 19 vCPU-minutes.", "Of these, the runs added for the analysis of the Fermi level (methods run: r²SCAN) used 18 vCPU-minutes.", "A calculation may also rest on runs that weren't added for it."]}}